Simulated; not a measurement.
{"formula": "Zr4AsN3", "space_group": "P6_3/mmc", "property": "relaxed structure and formation energy", "method": {"name": "r²SCAN", "program": "dft", "known_error": "On compounds other than oxides and halides in our tests, it missed measured formation enthalpies by 0.06 eV per atom and volumes by 1.6% on average. Its competing phases and elements may have used any of our builds. Put on one zero, their energies agreed within 0.13 meV per atom in nine of ten, but about one magnetic run in fifty ended in another state."}, "notes": ["A learned potential took the relaxation's first steps, and DFT finished it. No distortion of lower symmetry was looked for, except any that an order of spins or orbitals brings, so the crystal may be unstable against one.", "The hull is built from a list of measured and predicted phases of these elements, in the same method. Most of those were relaxed by a learned potential and then loosely by DFT, which in a few left the potential's cell as it was.", "In our tests the cohesive energies of 22 transition metals missed by 0.4 eV per atom on average, and a compound carries its elements' errors in proportion.", "The states at the Fermi level are averaged over about 0.1 eV.", "A label such as Zr1 counts that element's sites, in the structure's order.", "The formation energy is relative to ω-Zr (lower in r²SCAN than its usual form), black As (not its usual form) and N₂ molecules.", "Our list of phases has no other structure of this formula, so none was compared."], "values": {"formation_energy_eV_per_atom": -1.701, "energy_above_hull_meV_per_atom": 96, "cohesive_energy_eV_per_atom": 6.7, "band_gap_eV": 0.0, "states_at_fermi_level_per_eV_per_atom": 0.19, "unenhanced_sommerfeld_coefficient_mJ_per_K2_per_mol_of_atoms": 0.44, "density_g_per_cm3": 7.22, "volume_Å3_per_atom": 13.86, "magnetic_order": "none", "dimensions_of_bonding": 3, "is_polar": false, "nearest_neighbours_Å": {"Zr–N": 2.28, "Zr–As": 2.72}, "neighbours": {"Zr1": "3 N at 2.30 Å, 3 As at 2.72 Å and 9 Zr (3 at 3.15 and 6 at 3.33 Å) [ZrN₃As₃ octahedron, angles 75 to 95°]", "Zr2": "6 N (3 at 2.28 and 3 at 2.35 Å) and 12 Zr (3 at 3.15, 3 at 3.30 and 6 at 3.33 Å) [ZrN₆ octahedron, angles 88 to 94°]", "As": "6 Zr at 2.72 Å", "N1": "6 Zr at 2.35 Å", "N2": "6 Zr (3 at 2.28 and 3 at 2.30 Å)"}, "lowest_mixture_of_other_formulas": [{"formula": "ZrN", "space_group": "P6_3/mmc", "share_of_atoms": 0.75, "formation_energy_eV_per_atom": -1.953, "structure_is_from": "our own calculations"}, {"formula": "ZrAs", "space_group": "P6_3/mmc", "share_of_atoms": 0.25, "formation_energy_eV_per_atom": -1.332, "structure_is_from": "the Materials Project"}], "energy_above_that_mixture_meV_per_atom": 96}, "structure": {"cell": {"a": 3.332, "c": 23.056}, "sites": [["Zr", "4e", 0, 0, 0.1664], ["Zr", "4f", "1/3", "2/3", 0.0583], ["As", "2c", "1/3", "2/3", 0.25], ["N", "2a", 0, 0, 0], ["N", "4f", "1/3", "2/3", 0.6114]], "relaxed_in": "r²SCAN", "before_relaxation": {"source": "a calculated one from the Open Quantum Materials Database", "space_group": "P6_3/mmc", "cell": {"a": 3.334, "c": 23.226}, "sites": [["Zr", "4e", 0, 0, 0.1662], ["Zr", "4f", "1/3", "2/3", 0.0581], ["As", "2c", "1/3", "2/3", 0.25], ["N", "2a", 0, 0, 0], ["N", "4f", "1/3", "2/3", 0.6116]]}}, "notes_on_the_results": {"notes": ["Through its 3 As and 3 N, Zr1 shares a face with 1 Zr, edges with 9 Zr, and corners with 9 Zr (Zr–N/As–Zr 139 to 179°). Through its 6 N, Zr2 shares edges with 12 Zr, and corners with 6 Zr (Zr–N–Zr 179 to 180°).", "The ZrN in the mixture lies 16 meV per atom below a measured form, which is in space group Fm-3m (COD 1538058).", "No lower state came from starting with parallel spins.", "It has no gap, as the valence and conduction bands overlap, by at least 0.57 eV."]}, "run_times": {"relaxation_and_ground_state": ["The learned potential PET-MAD, first guess at the structure, which DFT may not use (16 atoms): 12 s on 4 vCPUs (AMD EPYC).", "r²SCAN single point, 4 runs (16 atoms): from 11 s (49 k-points, spin-polarised) to 21 s (242 k-points, spin-polarised, light settings) on 4 vCPUs (AMD EPYC), summing to 62 s.", "r²SCAN single point (16 atoms, 675 k-points): 9 s on 16 vCPUs (AMD EPYC).", "r²SCAN relaxation (16 atoms, 242 k-points, 5 steps): 13 s on 16 vCPUs (AMD EPYC).", "r²SCAN single point with band energies, 3 runs (16 atoms, 288 k-points): from 10 s (bands at 42 k-points) to 17 s (bands at 313 k-points) on 16 vCPUs (AMD EPYC), summing to 40 s.", "r²SCAN single point with band energies (16 atoms, 288 k-points, bands at 34 k-points): 24 s on 4 vCPUs (AMD EPYC).", "Together these used 23 vCPU-minutes."]}}